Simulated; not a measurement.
{"formula": "Fe3InGe2", "space_group": "P6/mmm", "property": "optical response and colour of a metal", "method": {"name": "r²SCAN", "program": "dft", "known_error": "In our tests on 21 metals, its reflectance near 633 nm missed the measured one by 4 percentage points in the median, but by 19 to 28 in copper, TiN and AuAl₂, and in an earlier test by 38 in VN."}, "notes": ["The spectrum is that of independent particles, without local fields or spin–orbit coupling. The free electrons' damping isn't calculated, but taken as 0.1 eV. The transitions between bands are smeared by 0.1 eV, and their lifetimes, which would smooth peaks and dips, are left out.", "A reflectance is a flat surface's at normal incidence, and the colour is that of its mirror reflection in daylight. They and ε are means over polarisations. The film is free-standing and has that mean ε, and the sunlight is AM1.5G. The sphere is far smaller than the wavelength, and a value for a range is a mean over photon energy.", "These are the figures of the magnetic order that is given, and can change much with that order. The plasma energy and colour can be far off if the moments are false.", "The lowest plasmon is taken as the first energy at which ε₁ rises through zero with an ε₂ under 2, or under 5 if that zero is sharp. The strongest peak of energy loss can lie far higher. Over 8 eV ε₁ often grazes zero, so the plasmon can be many eV wide, and another zero could have counted. Its energy hasn't been tested against measurement.", "The remaining notes are on the crystal's structure and ground state.", "r²SCAN puts the magnetic metals Cr, Fe and Co too low in energy beside many of their compounds, so one that has been made can seem unstable, most of all where that element is among its competing phases.", "r²SCAN can give a metal moments that are too large, or that the real one lacks, and can choose the wrong order."], "values": {"unscreened_plasma_energy_of_free_electrons_eV": 2.31, "least_unscreened_plasma_energy_over_polarisations_eV": 2.17, "polarisation_of_plasmon_and_onset": "along c", "lowest_plasmon_eV": 15.98, "interband_onset_eV": null, "reflectance_percent": {"450 nm": 49, "550 nm": 57, "633 nm": 53, "650 nm": 54}, "permittivity_at_633_nm": {"ε1": 5.6, "ε2": 24}, "interband_ε2": {"0.5 eV": 49, "0.75 eV": 37, "1 eV": 27, "1.25 eV": 29, "1.5 eV": 27, "2 eV": 25, "3 eV": 12, "5 eV": 11}, "colour_CIELAB": {"L*": 79, "a*": -2, "b*": 6, "C*": 6}, "sunlight_absorbed_by_an_opaque_piece_percent": 46, "daylight_through_a_10_nm_film_percent": 20, "width_of_hyperbolic_range_eV": 0.0, "absorption_of_a_small_sphere_in_water_um2_per_um3": {"400 to 700 nm": 14, "700 to 1350 nm": 4.2}, "mean_interband_ε2_from_800_to_2500_nm": 33}, "structure": {"cell": {"a": 5.205, "c": 3.978}, "sites": [["Fe", "3f", 0.5, 0, 0], ["In", "1a", 0, 0, 0], ["Ge", "2d", "1/3", "2/3", 0.5]], "relaxed_in": "r²SCAN", "starting_structure": "a calculated one, made by putting other elements into a structure from the Materials Project or the Crystallography Open Database and relaxing it with the learned potential PET-OMat"}, "ground_state": {"method": "r²SCAN", "program": "dft", "energy_above_hull_meV_per_atom": 58, "magnetic_order": "antiferromagnetic"}, "notes_on_the_results": {"notes": ["The free electrons' plasma energy is 2.31 eV (2.2 across c and 2.6 along c). The plasmon is given for light polarised along c, where the crystal conducts best. That polarisation's ε₁ first rises through zero at 0.32 eV, but with an ε₂ of 46 that is too damped to count as a plasmon. The lowest zero that is sharp, or has little loss, is the plasmon at 15.98 eV.", "Up to 8 eV, the mean ε₂ of the transitions between bands has a local peak of 50 at 0.6 eV. For light polarised along c, the ε₂ of the transitions between bands is already over 1 at 0.3 eV, the lowest energy that is looked at, so no onset is given. A clear window, in which it stays under 1 just above the plasmon, is looked for only where the plasmon lies under 5 eV.", "At 633 nm, depending on the polarisation, it reflects 51% across c and 58% along c, a contrast of 8 points by the unrounded values.", "The absorption of a small sphere of it in water has no strong, clear peak between 0.5 and 5 eV, but rises to 45 μm² per μm³ by 5 eV. The sphere's plasmon needs ε₁ near −3.5 and a small ε₂.", "From 2.46 eV to 3.54 eV, ε₁ is negative for one polarisation and positive for another, and that is the widest of several such stretches. But to count as hyperbolic it has to be larger in size than ε₂ in both, and no such range is 0.05 eV wide. Within that stretch it comes nearest at 2.97 eV, where ε is 3.9 + 13i across c and −3.7 + 12i along c."]}, "run_times": {"this_property": ["r²SCAN single point with independent-particle optics (12 atoms, 700 k-points, 177 bands, k·p interpolation between the k-points, spin-polarised): 69 s on 16 vCPUs (AMD EPYC)."]}}